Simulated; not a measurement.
{"material": "amorphous SiO₂/largely crystalline HfO₂ with an oxide layer of Ta, at 10.9×10¹⁴ cations/cm²", "family": "thinner and thicker dipole layers between amorphous silica and largely crystalline hafnia", "design": {"dopant": "Ta", "codopant": null, "share": 50, "cations": 12}, "added_cations_1e14_per_cm2": {"Ta": 10.88}, "method": "Learned potentials made this structure. NEP89 quenched the two films, and PET-MAD relaxed them, and then, with every mass set to 25 u, melted the middle of the stack at 5000 K, held it at 3200 K for 4.5 ps, cooled it to 1400 K in 9 ps and then to 100 K, and relaxed it. r²SCAN at 500 eV (PAW, Γ point, dipole correction) then relaxed it for up to 12 steps, towards 0.12 eV/Å. Atoms tagged 0 stayed where the potentials put them, and those tagged 2 moved as one body. The undoped stacks' and crystalline oxides' values were calculated beforehand in the DFT code, with the same PAW files. A threshold shift is the vacuum step of a blank, which is the same stack with a layer of HfO₂, less this stack's. The blank's layer has as many cations as this one. What HSE06 adds to the blank is taken from a blank with eight. No cell was tested for whether bonds still join the silica to the hafnia.", "check_against_measurements": "At this dose the method failed its check. With La, Al and Y, mean shifts from the blank were 0.37 V off, where predicting no shift gives 0.29, though the three came out in the measured order. From the stack with no layer, which wasn't the check's zero, they were 0.20 V off. The measured values were interpolated or scaled from other doses, and the other elements and quantities are unchecked at this one. Measured with Ta alone, in other stacks: about +0.1 V from a cap of unknown dose (Sato et al., VLSI Symposium 2008).", "limits": "There is no silicon channel, gate metal or fixed charge, and the layer was put at the interface by hand. The potentials have no explicit long-range electrostatics. PET-MAD's energies favour large dipoles more than r²SCAN's do, so it probably exaggerates differences between layers. The slab's free faces can set its gap. The melt's height is fixed by an assumed volume for each oxide, which the added thickness mostly repeats.", "note": "This is one small glass. Its step scatters from glass to glass by 0.6 to 1.2 V, depending on the layer, so only the mean of many is a prediction. A state's shares are as the DFT code divides it among the atoms, and another division would give other shares.", "zero_of_the_shifts": "The blank only adds HfO₂ to HfO₂, which should shift nothing, yet its vacuum step lies 0.41 ± 0.05 V from that of the stack with no layer, for an unknown cause. So the zero of these shifts is unsure by about that much, and those from the blank were mostly more negative than the measured ones. This layer's mean shift is negative from the blank and positive from the stack with no layer, so the calculation doesn't show which way it moves a threshold.", "threshold_shift_of_all_cells_V": {"mean": -0.365, "standard_error": 0.061, "cells": 128, "mean_from_the_stack_with_no_layer": 0.045}, "r2SCAN": {"vacuum_step_hafnia_less_silica_eV": -2.208, "slab_gap_eV": 3.931, "highest_filled_state_shares": {"Si": 0.03, "O": 0.96, "Hf": 0.0, "Ta": 0.01}, "lowest_empty_state_shares": {"Si": 0.0, "O": 0.32, "Hf": 0.05, "Ta": 0.62}, "threshold_shift_V": 0.603, "largest_force_left_eV_per_angstrom": 0.108, "dopants": {"Ta": {"effective_coordination_number": 4.77, "oxygen_bond_angstrom": 1.921, "share_of_its_oxygens_on_Si": 0.27, "share_of_its_oxygens_on_Hf": 0.42}}, "Si_O_Si_bridges": 42, "oxygens_on_one_Si": 12, "O_O_bonds": 0}, "structure_from_the_learned_potentials": {"cell_angstrom": [10.5, 10.5, 31.0], "elements": "Si Si Si O Si O Si O O O O Si Si Si Si O O Si O Si Si O O Si O Si O O Si O O Si O Si O Si Si O Si Si Si O O O O O O O O Si O O O O Si O O O O O O O O O O O O O O O O O O Hf Hf O O O O O O O O O Hf O O O O O O O O Hf O O O Hf O Hf O O Hf O Hf Hf Hf O O O Hf O O Hf Hf O O Hf O O Hf Hf O O O Hf Hf O O Hf Hf O Hf O O O O Hf Hf O O Hf O O Ta Ta O O O O O O O O O Ta O Ta O O O O Ta O Ta O Ta O O O O O O O Ta Ta O O O O Ta Ta O O O Ta", "tags": "101111000111011101011101101001101000010001110000010101001001000001010111211112112111222122212111221211221122222222112222112121111211212112121221111111111111111111111111111111111111111111", "positions_angstrom": [[1.264, 7.466, 10.731], [4.583, 10.281, 5.966], [4.636, 6.171, 10.392], [4.019, 10.146, 11.848], [0.899, 2.242, 14.735], [8.291, 3.799, 9.914], [7.96, 3.932, 8.352], [3.571, 0.845, 5.208], [2.392, 4.998, 7.47], [2.444, 8.562, 10.482], [3.266, 6.257, 9.538], [9.268, 7.776, 9.461], [2.43, 1.911, 5.725], [2.709, 10.093, 10.918], [4.381, 3.121, 10.253], [2.968, 0.576, 9.646], [4.439, 0.126, 7.569], [1.358, 3.446, 10.957], [9.932, 1.533, 7.224], [9.302, 4.889, 10.54], [0.19, 0.898, 12.084], [4.777, 6.933, 11.826], [4.771, 2.489, 8.746], [5.841, 7.583, 12.896], [4.976, 4.588, 10.566], [3.667, 1.329, 8.37], [0.908, 6.7, 9.269], [2.744, 3.464, 5.297], [8.448, 7.494, 6.523], [5.43, 3.203, 15.656], [7.955, 3.673, 14.19], [3.612, 7.319, 6.253], [1.467, 6.546, 12.035], [7.721, 10.218, 5.784], [0.664, 5.128, 5.604], [2.115, 6.365, 8.301], [6.062, 6.389, 7.991], [9.031, 4.903, 12.106], [2.249, 4.91, 5.845], [8.604, 1.15, 8.078], [9.87, 1.815, 5.62], [2.745, 3.246, 10.157], [9.32, 0.046, 11.9], [7.153, 6.635, 13.068], [9.361, 3.34, 5.283], [0.924, 1.578, 5.156], [7.606, 2.42, 7.893], [9.434, 7.773, 7.8], [8.337, 8.736, 5.482], [8.398, 10.296, 10.592], [4.711, 6.505, 7.131], [4.901, 2.11, 11.404], [7.852, 10.403, 7.397], [0.063, 1.554, 13.545], [9.651, 4.77, 6.026], [9.295, 4.494, 7.599], [8.112, 8.849, 9.925], [6.132, 10.405, 5.439], [3.072, 6.178, 5.197], [0.34, 4.479, 10.249], [4.128, 8.732, 5.667], [7.008, 7.414, 7.216], [8.808, 6.131, 5.692], [6.715, 4.896, 7.981], [2.352, 7.602, 7.262], [0.764, 3.847, 14.773], [8.712, 0.802, 5.041], [10.362, 8.3, 10.585], [2.51, 1.845, 7.352], [9.118, 0.759, 9.518], [5.808, 6.846, 9.503], [1.477, 10.456, 11.897], [8.567, 1.715, 25.886], [3.171, 6.754, 21.765], [8.165, 10.358, 21.826], [3.205, 4.903, 14.857], [4.427, 6.812, 20.193], [8.537, 3.466, 23.931], [10.032, 4.969, 18.44], [7.227, 1.728, 21.753], [0.883, 8.701, 25.959], [9.412, 7.028, 20.187], [9.688, 5.281, 22.218], [2.145, 4.862, 21.058], [4.692, 5.203, 24.416], [8.571, 8.708, 25.895], [8.534, 10.454, 23.939], [6.971, 10.154, 20.033], [5.812, 3.457, 24.119], [3.322, 1.708, 25.898], [8.54, 6.965, 23.93], [5.006, 10.403, 16.314], [0.567, 6.96, 24.13], [3.47, 3.492, 21.795], [6.921, 8.714, 22.075], [9.546, 8.679, 22.228], [3.323, 8.698, 25.886], [7.281, 6.956, 25.512], [4.825, 3.507, 20.286], [9.947, 5.212, 24.417], [2.077, 1.961, 21.766], [8.006, 6.17, 15.652], [7.276, 3.461, 25.512], [3.288, 6.937, 23.938], [8.12, 6.99, 21.787], [3.23, 0.14, 21.851], [9.947, 8.706, 24.428], [3.282, 10.46, 23.941], [3.283, 3.448, 23.932], [3.321, 5.194, 25.892], [9.948, 1.709, 24.424], [0.881, 1.709, 25.954], [0.878, 5.209, 25.95], [7.279, 10.458, 25.52], [6.574, 10.205, 17.589], [9.406, 1.753, 18.433], [0.56, 3.459, 24.133], [2.032, 10.455, 25.529], [6.132, 8.704, 25.943], [0.561, 10.456, 24.146], [8.371, 3.49, 21.796], [5.93, 5.315, 19.657], [6.126, 5.208, 25.941], [1.552, 10.072, 21.002], [8.568, 5.216, 25.882], [0.3, 5.474, 20.446], [5.844, 1.676, 20.231], [4.134, 8.661, 22.056], [1.421, 1.556, 18.994], [2.031, 6.951, 25.522], [0.208, 8.675, 20.382], [9.611, 10.481, 20.472], [4.691, 1.708, 24.421], [5.35, 8.825, 18.544], [6.129, 1.714, 25.945], [4.549, 1.737, 22.299], [7.389, 3.382, 19.788], [4.699, 8.702, 24.419], [0.41, 1.529, 20.755], [5.807, 10.458, 24.135], [6.106, 1.465, 18.334], [2.031, 3.455, 25.52], [5.813, 6.953, 24.121], [7.156, 5.142, 21.594], [7.048, 2.36, 15.282], [3.91, 4.14, 16.502], [0.466, 2.109, 11.051], [7.845, 8.426, 17.421], [2.129, 10.422, 17.004], [0.112, 9.425, 18.404], [2.21, 4.969, 17.276], [1.286, 7.276, 21.518], [9.981, 3.446, 20.449], [7.58, 0.775, 16.117], [3.159, 9.793, 14.581], [1.53, 5.337, 13.734], [3.115, 7.754, 16.953], [8.738, 3.541, 18.418], [10.392, 7.055, 16.736], [0.259, 1.585, 16.08], [5.04, 7.47, 14.349], [6.206, 9.14, 12.707], [3.463, 8.093, 15.115], [7.538, 5.496, 18.361], [5.571, 8.672, 20.357], [6.816, 7.186, 20.153], [3.369, 0.775, 15.999], [8.04, 3.359, 16.743], [4.507, 0.071, 20.354], [2.477, 1.813, 14.635], [8.819, 6.281, 9.88], [4.908, 4.988, 17.831], [6.939, 0.454, 10.851], [3.413, 2.412, 17.056], [5.668, 0.499, 12.201], [1.598, 6.682, 17.396], [4.379, 5.211, 22.384], [6.287, 1.366, 13.755], [2.019, 7.141, 14.557], [1.809, 4.003, 12.414], [8.453, 5.453, 13.817], [8.549, 6.756, 17.297], [10.233, 5.996, 14.088], [1.313, 6.971, 19.166], [9.675, 1.736, 22.374], [0.417, 0.652, 17.752]]}, "structure_after_r2SCAN": {"cell_angstrom": [10.5, 10.5, 31.0], "elements": "Si Si Si O Si O Si O O O O Si Si Si Si O O Si O Si Si O O Si O Si O O Si O O Si O Si O Si Si O Si Si Si O O O O O O O O Si O O O O Si O O O O O O O O O O O O O O O O O O Hf Hf O O O O O O O O O Hf O O O O O O O O Hf O O O Hf O Hf O O Hf O Hf Hf Hf O O O Hf O O Hf Hf O O Hf O O Hf Hf O O O Hf Hf O O Hf Hf O Hf O O O O Hf Hf O O Hf O O Ta Ta O O O O O O O O O Ta O Ta O O O O Ta O Ta O Ta O O O O O O O Ta Ta O O O O Ta Ta O O O Ta", "tags": "101111000111011101011101101001101000010001110000010101001001000001010111211112112111222122212111221211221122222222112222112121111211212112121221111111111111111111111111111111111111111111", "positions_angstrom": [[1.142, 7.602, 10.594], [4.583, 10.281, 5.966], [4.613, 6.206, 10.392], [3.922, 10.219, 11.944], [0.521, 2.536, 14.697], [8.225, 3.903, 9.937], [7.96, 3.932, 8.352], [3.571, 0.845, 5.208], [2.392, 4.998, 7.47], [2.426, 8.594, 10.511], [3.244, 6.289, 9.545], [9.156, 7.892, 9.426], [2.43, 1.911, 5.725], [2.662, 10.138, 10.939], [4.317, 3.162, 10.233], [2.964, 0.594, 9.659], [4.439, 0.126, 7.569], [1.32, 3.564, 11.034], [9.932, 1.533, 7.224], [9.209, 4.987, 10.622], [0.127, 0.923, 12.16], [4.693, 6.999, 11.818], [4.771, 2.489, 8.746], [5.647, 7.713, 12.946], [4.936, 4.617, 10.562], [3.667, 1.329, 8.37], [0.881, 6.707, 9.222], [2.744, 3.464, 5.297], [8.448, 7.494, 6.523], [4.895, 3.537, 15.662], [7.623, 3.851, 14.35], [3.612, 7.319, 6.253], [1.041, 6.666, 11.891], [7.721, 10.218, 5.784], [0.664, 5.128, 5.604], [2.115, 6.365, 8.301], [6.062, 6.389, 7.991], [8.878, 5.015, 12.2], [2.249, 4.91, 5.845], [8.604, 1.15, 8.078], [9.87, 1.815, 5.62], [2.676, 3.292, 10.182], [9.266, 0.07, 11.921], [6.93, 6.729, 13.189], [9.361, 3.34, 5.283], [0.924, 1.578, 5.156], [7.606, 2.42, 7.893], [9.434, 7.773, 7.8], [8.337, 8.736, 5.482], [8.325, 10.371, 10.623], [4.711, 6.505, 7.131], [4.81, 2.156, 11.401], [7.852, 10.403, 7.397], [-0.046, 1.434, 13.678], [9.651, 4.77, 6.026], [9.295, 4.494, 7.599], [7.993, 8.935, 9.933], [6.132, 10.405, 5.439], [3.072, 6.178, 5.197], [0.231, 4.522, 10.323], [4.128, 8.732, 5.667], [7.008, 7.414, 7.216], [8.808, 6.131, 5.692], [6.715, 4.896, 7.981], [2.352, 7.602, 7.262], [0.196, 4.075, 14.386], [8.712, 0.802, 5.041], [10.35, 8.549, 10.326], [2.51, 1.845, 7.352], [9.076, 0.81, 9.546], [5.799, 6.854, 9.504], [1.399, 10.488, 11.878], [7.655, 2.329, 25.894], [2.346, 7.354, 21.756], [7.308, 10.934, 21.825], [2.65, 5.307, 14.93], [3.668, 7.409, 20.218], [7.624, 4.079, 23.939], [9.379, 5.6, 18.428], [6.376, 2.291, 21.757], [-0.03, 9.315, 25.967], [8.646, 7.64, 20.15], [8.821, 5.918, 22.24], [1.347, 5.472, 21.105], [3.779, 5.817, 24.423], [7.658, 9.321, 25.903], [7.622, 11.068, 23.947], [6.242, 10.635, 20.011], [4.899, 4.07, 24.127], [2.409, 2.321, 25.906], [7.628, 7.579, 23.938], [4.66, 10.98, 16.332], [-0.346, 7.573, 24.138], [2.664, 4.087, 21.791], [6.044, 9.281, 22.077], [8.672, 9.268, 22.236], [2.41, 9.312, 25.894], [6.368, 7.57, 25.52], [4.07, 4.096, 20.303], [9.035, 5.825, 24.425], [1.246, 2.595, 21.71], [7.716, 6.385, 15.728], [6.363, 4.074, 25.52], [2.376, 7.55, 23.946], [7.304, 7.581, 21.766], [2.395, 0.767, 21.845], [9.035, 9.32, 24.436], [2.369, 11.074, 23.949], [2.37, 4.061, 23.94], [2.408, 5.808, 25.9], [9.035, 2.322, 24.432], [-0.032, 2.323, 25.962], [-0.035, 5.823, 25.958], [6.366, 11.072, 25.528], [6.084, 10.651, 17.745], [9.061, 2.412, 18.606], [-0.353, 4.072, 24.141], [1.12, 11.068, 25.537], [5.219, 9.318, 25.951], [-0.352, 11.07, 24.154], [7.558, 4.064, 21.806], [5.25, 5.87, 19.656], [5.214, 5.821, 25.949], [0.68, 10.666, 21.132], [7.655, 5.829, 25.89], [-0.461, 6.116, 20.496], [5.052, 2.268, 20.186], [3.263, 9.262, 22.061], [0.96, 1.95, 19.13], [1.118, 7.564, 25.53], [-0.613, 9.304, 20.426], [8.762, 11.072, 20.481], [3.778, 2.322, 24.429], [4.601, 9.399, 18.535], [5.216, 2.327, 25.952], [3.693, 2.342, 22.325], [6.677, 3.891, 19.817], [3.786, 9.316, 24.427], [-0.438, 2.139, 20.66], [4.894, 11.071, 24.143], [5.514, 1.964, 18.367], [1.119, 4.068, 25.528], [4.9, 7.567, 24.129], [6.33, 5.716, 21.571], [6.546, 2.643, 15.374], [3.359, 4.455, 16.548], [0.438, 2.234, 11.274], [7.237, 8.804, 17.432], [1.673, 10.81, 17.107], [-0.549, 10.032, 18.474], [1.592, 5.221, 17.319], [0.431, 7.864, 21.548], [9.207, 4.117, 20.506], [7.217, 1.186, 16.341], [2.786, 10.15, 14.721], [1.199, 5.64, 13.594], [2.492, 7.934, 16.763], [8.097, 4.093, 18.505], [9.894, 7.578, 16.78], [-0.139, 2.14, 16.133], [4.732, 7.759, 14.329], [6.137, 9.231, 12.718], [3.077, 8.37, 14.995], [6.92, 5.984, 18.434], [4.736, 9.215, 20.358], [6.057, 7.758, 20.123], [2.946, 1.154, 16.082], [7.391, 3.75, 16.892], [3.753, 0.635, 20.389], [2.15, 2.306, 14.762], [8.801, 6.416, 9.984], [4.302, 5.42, 17.821], [6.902, 0.577, 10.946], [2.941, 2.758, 17.234], [5.577, 0.595, 12.256], [1.015, 6.968, 17.463], [3.539, 5.824, 22.398], [6.004, 1.524, 13.853], [1.806, 7.565, 14.048], [1.828, 4.27, 12.408], [8.264, 5.605, 13.908], [8.058, 7.17, 17.346], [9.966, 6.384, 14.166], [0.768, 7.42, 19.216], [8.853, 2.348, 22.351], [0.03, 1.16, 17.774]]}, "run_times": ["melt and quench of 2 cells with the learned potential PET-MAD, 64 runs (186 atoms): 2,757 to 5,511 s each on 4 vCPUs (AMD EPYC, Intel Xeon).", "r²SCAN relaxation, 128 runs (186 atoms): 140 to 1,916 s each on 16 vCPUs (AMD EPYC, Intel Xeon).", "HSE06 single point, 4 runs (186 atoms): 699 to 1,373 s each on 16 vCPUs (AMD EPYC, Intel Xeon)."]}